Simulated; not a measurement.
{"formula": "Ba3CrSn2O9", "space_group": "C2/m", "property": "altermagnetism and spin splitting", "method": {"name": "r²SCAN+U (U = 1 eV on Cr)", "program": "dft", "known_error": "Its classing of a given order agreed with a second analysis for all 137 antiferromagnets in our tests, so it is as sure as the calculated order and structure."}, "notes": ["The values leave out spin–orbit coupling.", "The remaining notes are on the crystal's structure and ground state.", "r²SCAN+U can choose the wrong magnetic order, or give one to a crystal that really has none.", "With a U, an order of the d orbitals can distort a crystal far more than it really does."], "structure": {"cell": {"a": 9.989, "b": 5.724, "c": 7.039, "beta": 90.59}, "sites": [["Ba", "2a", 0, 0, 0], ["Ba", "4i", 0.3322, 0, 0.6633], ["Cr", "2c", 0, 0, 0.5], ["Sn", "4i", 0.3335, 0, 0.1722], ["O", "2b", 0, 0.5, 0], ["O", "4e", 0.25, 0.25, 0], ["O", "4i", 0.1665, 0, 0.3399], ["O", "8j", 0.0775, 0.2393, 0.6597]], "relaxed_in": "r²SCAN+U (U = 1 eV on Cr)", "starting_structure": "a calculated one, made by putting other elements into a structure from the Materials Project or the Crystallography Open Database and relaxing it with the learned potential PET-OMat"}, "values": {"is_altermagnet": false, "largest_spin_moment_within_a_sphere_μB": 1.74}, "ground_state": {"method": "r²SCAN+U", "program": "dft", "energy_above_hull_meV_per_atom": 55, "magnetic_order": "antiferromagnetic"}, "notes_on_the_results": {"notes": ["In the calculated order, spins are parallel out to 5.72 Å, and opposed in all of the Cr–Cr pairs at 5.76 Å and in none at 7.04 Å. The real crystal's pattern can be another.", "It isn't an altermagnet, since a translation takes one spin's atoms to the other's, which makes the two spins' bands the same at every k-point. None of the orders that were searched is one.", "The remaining notes are on the crystal's structure and ground state.", "The crystal's relaxation began in space group P-3m1 with 15 atoms in the primitive cell, and didn't keep that symmetry.", "In our tests on oxides of tetravalent or pentavalent Cr, so narrow a gap in r²SCAN with a U was typically a quarter of HSE06's. So it may be several times too narrow, though the only one that we could set against measurement was too wide."]}}